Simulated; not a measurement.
{"formula": "MnFe2PtN", "space_group": "P4/mmm", "property": "plasma frequency and Fermi velocity", "method": {"name": "r²SCAN", "program": "The DFT code and BoltzTraP2 26.3.1", "known_error": "In our tests on 28 metals, its plasma frequencies missed the measured ones by 13% in the median and were mostly too high, most of all in the magnets Fe and FeSn, at 1.7 and 2.6 times the measured."}, "notes": ["BoltzTraP2 interpolated the bands from 765 irreducible k-points. The sums over the Fermi surface are at 300 K, without spin–orbit coupling. The plasma frequency is Drude's, unscreened. All electrons are taken to have one mean free path λ, which isn't calculated. Correlations that make electrons heavier are left out.", "These are the figures of the magnetic order that is given, and can change much with that order.", "The remaining notes are on the crystal's structure and ground state.", "r²SCAN can give a metal moments that are too large, or that the real one lacks, and can choose the wrong order."], "structure": {"cell": {"a": 3.845, "c": 3.991}, "sites": [["Mn", "1a", 0, 0, 0], ["Fe", "2e", 0, 0.5, 0.5], ["Pt", "1c", 0.5, 0.5, 0], ["N", "1b", 0, 0, 0.5]], "relaxed_in": "r²SCAN", "starting_structure": "a calculated one from the Alexandria database"}, "values": {"plasma_frequency_eV": 3.56, "rms_fermi_velocity_1e5_m_per_s": 3.31, "resistivity_times_mean_free_path_1e-16_ohm_m2": 15.2, "lowest_plasma_frequency_eV": 3.41, "highest_plasma_frequency_eV": 3.85, "resistivity_times_mean_free_path_along_best_axis_1e-16_ohm_m2": 13.8, "resistivity_times_mean_free_path_along_worst_axis_1e-16_ohm_m2": 16.1, "spin_polarisation_of_current_percent": 7}, "ground_state": {"method": "r²SCAN", "program": "dft", "energy_above_hull_meV_per_atom": 42, "magnetic_order": "ferromagnetic"}, "notes_on_the_results": {"notes": ["The plasma frequency is 3.41 eV in the ab plane and 3.85 along c, with a root mean square of 3.56.", "The resistivity times λ is 16.1 × 10⁻¹⁶ Ω m² in the ab plane and 13.8 along c, with a harmonic mean of 15.2.", "The mean plasma frequency is 2.60 eV for the majority spin and 2.43 eV for the minority spin, which add in squares. In these sums the two spins have 0.09 and 0.43 states per eV and atom, with root-mean-square velocities of 5.68 and 2.50 × 10⁵ m/s. With one relaxation time, the current's spin polarisation is 7%, in favour of the majority spin."]}, "run_times": {"this_property": ["r²SCAN single point with band energies (5 atoms, 1,600 k-points, bands at 128 k-points, spin-polarised): 20 s on 4 vCPUs (AMD EPYC).", "r²SCAN single point with band energies, 4 runs (5 atoms, 1,600 k-points, spin-polarised): from 7 s (bands at 320 k-points) to 15 s (bands at 765 k-points) on 16 vCPUs (AMD EPYC), summing to 47 s.", "BoltzTraP2, band interpolation and Boltzmann transport, 3 runs (5 atoms, 9 bands): from 9 s (320 irreducible k-points) to 13 s (765 irreducible k-points) on 4 vCPUs (AMD EPYC), summing to 32 s.", "Together these used 16 vCPU-minutes."]}}